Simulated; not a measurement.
{"formula": "RbSc2Cl6", "space_group": "C2/m", "property": "effective masses", "method": {"name": "r²SCAN+rVV10 without spin–orbit coupling or phonons, as the bare bands' conductivity masses, averaged over each edge's carriers at 300 K", "program": "The DFT code and BoltzTraP2 26.3.1"}, "notes": ["A carrier's mass is the harmonic mean over directions.", "The distance to the next band is the least at one k-point, among the states within 0.1 eV of the edge.", "The moments are held in their order, which a real crystal may have lost at 300 K. Another order, even of nearly the same energy, can halve or double a heavy mass.", "Values are capped at 50 mₑ. A heavier mass is only rough, and the interpolation's noise can make it far too light.", "The remaining notes are on the crystal's structure and ground state.", "Without a U, the gap in r²SCAN+rVV10 of a compound with moments on an open d shell can be several times too narrow.", "r²SCAN+rVV10 can choose the wrong magnetic order, or give one to a crystal that really has none."], "caution": "Some of these results are doubtful; see the notes after them.", "values": {"electron_mass_mₑ": 5.8, "electron_masses_by_direction_mₑ": {"normal to the bc plane": 2.4, "along b": 15, "along c": 35}, "electron_density_of_states_mass_mₑ": 6.6, "effective_density_of_conduction_states_at_300_K_per_cm3": 4.3e+20, "distance_to_the_next_conduction_band_of_its_spin_eV": 0.05, "hole_mass_mₑ": 12, "hole_masses_by_direction_mₑ": {"along b": 5.8, "along [10−1]": 15, "at 10° from [101]": "over 50"}, "hole_density_of_states_mass_mₑ": 11, "effective_density_of_valence_states_at_300_K_per_cm3": 9.7e+20, "distance_to_the_next_valence_band_of_its_spin_eV": "over 3"}, "structure": {"cell": {"a": 6.482, "b": 10.959, "c": 7.494, "beta": 92.15}, "sites": [["Rb", "2a", 0, 0, 0], ["Sc", "4h", 0, 0.3472, 0.5], ["Cl", "4i", 0.3736, 0, 0.7196], ["Cl", "8j", 0.1714, 0.178, 0.3136]], "relaxed_in": "r²SCAN+rVV10", "starting_structure": "a calculated one from the Alexandria database"}, "ground_state": {"method": "r²SCAN+rVV10", "program": "dft", "energy_above_hull_meV_per_atom": 21, "magnetic_order": "antiferromagnetic"}, "notes_on_the_results": {"notes": ["Holes: 5.81 mₑ along b, 15.3 along [10−1] and 280 at 10° from [101], with a harmonic mean of 12.4. Their density-of-states mass, with all bands and valleys, is 11.4 mₑ. At the edge's own wavevector, the next band of its spin lies 4.18 eV lower. Among the states within 0.1 eV of the edge, that vertical distance falls to about 3.96 eV.", "The gap of these bands, 0.78 eV, is well under HSE06's, 1.65, so their edges may be other states than the real ones, or have other shapes.", "The magnetic cell is twice as large as the crystal's primitive cell. That folds the bands, so the next band can be the same one, brought from another wavevector.", "The remaining notes are on the crystal's structure and ground state.", "The crystal's relaxation began in space group P-31m with 9 atoms in the primitive cell, and didn't keep that symmetry."], "on_the_method": {"known_error": "We have no test on magnets or on bands as narrow as its electrons' and holes', whose masses depend strongly on the functional, and whose real carriers often hop as small polarons."}}, "run_times": {"this_property": ["r²SCAN+rVV10 single point with band energies, 6 runs (18 atoms, 72 k-points, spin-polarised): from 8 s (bands at 10 k-points) to 46 s (bands at 239 k-points) on 16 vCPUs (AMD EPYC), summing to 2.6 min.", "BoltzTraP2, band interpolation and Boltzmann transport (18 atoms, 14 bands, 252 irreducible k-points): 4 s on 4 vCPUs (AMD EPYC).", "Together these used 42 vCPU-minutes."]}}